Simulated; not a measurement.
{"material": "amorphous SiO₂/largely crystalline HfO₂ with an oxide layer of 50% Ce and 50% Sn", "family": "dipole layers between amorphous silica and largely crystalline hafnia", "design": {"dopant": "Sn", "codopant": "Ce", "share": 50}, "added_cations_1e14_per_cm2": {"Ce": 3.63, "Sn": 3.63}, "method": "Learned potentials made this structure. NEP89 quenched the two films, and PET-MAD relaxed them, and then, with every mass set to 25 u, melted the middle of the stack at 5000 K, held it at 3200 K for 4.5 ps, cooled it to 1400 K in 9 ps and then to 100 K, and relaxed it. r²SCAN at 500 eV (PAW, Γ point, dipole correction) then relaxed it for up to 12 steps, towards 0.12 eV/Å. Atoms tagged 0 stayed where the potentials put them, and those tagged 2 moved as one body. The undoped stacks' and crystalline oxides' values were calculated beforehand in the DFT code, with the same PAW files. A threshold shift is the vacuum step of a blank, which is the same stack with a layer of HfO₂, less this stack's.", "check_against_measurements": "This method missed its check: for six elements, differences between mean shifts were 0.32 V off, where 0.25 was allowed and predicting no change gives 0.44. That supports a large change's direction, and not its size. The other quantities are unchecked. No measured shift was compared for Ce. No measured shift was compared for Sn.", "limits": "There is no silicon channel, gate metal or fixed charge, and the layer was put at the interface by hand. The potentials have no explicit long-range electrostatics. PET-MAD's energies favour large dipoles more than r²SCAN's do, so it probably exaggerates differences between layers. The slab's free faces can set its gap. The melt's height is fixed by an assumed volume for each oxide, which the added thickness mostly repeats.", "note": "This is one small glass. Its step scatters from glass to glass by 0.6 to 1.2 V, depending on the layer, so only the mean of many is a prediction. A state's shares are as the DFT code divides it among the atoms, and another division would give other shares.", "zero_of_the_shifts": "The blank only adds HfO₂ to HfO₂, which should shift nothing, yet its vacuum step lies 0.26 ± 0.05 V from that of the stack with no layer, for an unknown cause. So the zero of these shifts is unsure by about that much, and those from the blank were mostly more negative than the measured ones.", "threshold_shift_of_all_cells_V": {"mean": -0.331, "standard_error": 0.055, "cells": 119, "mean_from_the_stack_with_no_layer": -0.073}, "r2SCAN": {"vacuum_step_hafnia_less_silica_eV": -1.019, "slab_gap_eV": 1.274, "highest_filled_state_shares": {"O": 0.95, "Si": 0.0, "Hf": 0.04, "Ce": 0.0, "Sn": 0.0}, "lowest_empty_state_shares": {"O": 0.03, "Si": 0.0, "Hf": 0.0, "Ce": 0.96, "Sn": 0.0}, "threshold_shift_V": -0.842, "largest_force_left_eV_per_angstrom": 0.073, "dopants": {"Ce": {"effective_coordination_number": 5.56, "oxygen_bond_angstrom": 2.251, "share_of_its_oxygens_on_Si": 0.36, "share_of_its_oxygens_on_Hf": 0.64}, "Sn": {"effective_coordination_number": 5.5, "oxygen_bond_angstrom": 2.052, "share_of_its_oxygens_on_Si": 0.18, "share_of_its_oxygens_on_Hf": 0.77}}, "Si_O_Si_bridges": 41, "oxygens_on_one_Si": 14, "O_O_bonds": 0}, "structure_from_the_learned_potentials": {"cell_angstrom": [10.5, 10.5, 29.0], "elements": "O O O O Si O Si O O O O O Si O O Si Si Si O Si Si O O O Si O Si O O Si O O O Si O O O O O Si Si O O Si O O O O O Si Si O O O O O O Si Si O Si O O O Si Si O O Si O O Si O Hf Hf O O O O O O O O O O O O Hf O O Hf Hf O O O Hf Hf O O Hf O Hf Hf O Hf Hf Hf Hf O O Hf O Hf O O O O O O O O O O Hf O O O O Hf Hf Hf Hf O O O O Hf O Hf O O Hf O O O Ce O O Sn Ce O O Ce O Sn O Ce O O O O O O O Sn O Sn O", "tags": "010011110010000101000110111100010010000011101100100010111111000110101101212112222211122112221222111211121121112222121111211121222112122222212111111111111111111111111111", "positions_angstrom": [[7.958, 3.794, 7.567], [6.098, 8.39, 9.926], [5.118, 6.359, 5.267], [9.864, 5.05, 6.016], [3.024, 9.408, 9.648], [0.732, 3.095, 9.691], [4.536, 4.372, 10.015], [3.148, 8.736, 13.642], [9.252, 0.925, 7.718], [0.346, 1.408, 5.585], [4.873, 5.965, 9.816], [6.62, 9.999, 7.58], [1.799, 3.466, 8.529], [5.679, 4.941, 7.355], [5.818, 0.955, 5.408], [8.405, 6.616, 12.005], [1.825, 1.175, 6.262], [4.014, 8.126, 12.43], [1.164, 7.209, 6.473], [4.845, 2.131, 5.958], [5.746, 4.946, 5.723], [5.974, 3.669, 9.606], [6.886, 6.318, 11.465], [1.703, 10.051, 6.268], [2.1, 0.623, 12.064], [5.065, 4.28, 16.759], [6.264, 6.758, 10.032], [6.536, 1.684, 12.056], [5.318, 7.782, 7.596], [0.31, 5.913, 7.047], [3.46, 8.271, 5.922], [3.543, 1.144, 12.489], [8.858, 8.914, 8.747], [5.643, 9.071, 8.53], [5.482, 8.794, 12.793], [2.117, 8.838, 8.347], [7.311, 4.863, 5.258], [4.976, 3.59, 5.206], [1.847, 2.175, 7.551], [2.095, 8.552, 6.748], [8.871, 7.339, 9.145], [5.118, 7.228, 15.292], [7.747, 0.437, 10.02], [9.296, 1.217, 6.088], [4.006, 6.518, 12.569], [3.276, 3.843, 9.117], [4.357, 10.012, 8.847], [9.771, 6.56, 8.073], [8.695, 0.368, 12.628], [6.4, 3.652, 8.039], [5.002, 7.804, 5.996], [8.697, 2.614, 5.512], [9.213, 7.317, 10.743], [8.28, 0.032, 5.539], [10.291, 0.505, 9.908], [9.021, 2.451, 11.089], [4.152, 4.102, 11.556], [8.992, 0.011, 9.042], [7.941, 1.241, 11.443], [8.181, 7.494, 13.348], [6.719, 10.214, 5.943], [3.318, 1.574, 5.685], [5.481, 2.404, 7.468], [2.231, 0.018, 10.541], [10.493, 1.979, 10.576], [8.514, 4.124, 6.07], [3.483, 8.411, 10.879], [6.064, 8.851, 5.319], [3.511, 4.98, 12.767], [10.23, 3.24, 14.411], [1.253, 4.799, 7.78], [9.156, 3.356, 15.73], [6.371, 2.418, 21.97], [6.345, 4.003, 18.457], [7.836, 2.415, 23.363], [5.023, 7.678, 20.167], [9.967, 4.16, 16.916], [1.118, 5.918, 21.973], [1.118, 9.422, 21.97], [1.121, 2.421, 21.98], [9.094, 9.431, 21.772], [3.882, 7.672, 23.729], [5.103, 2.154, 18.058], [7.839, 4.235, 19.974], [2.102, 7.68, 16.08], [6.688, 4.164, 23.792], [3.845, 9.432, 21.773], [2.408, 9.595, 15.295], [10.351, 6.276, 14.974], [3.88, 4.17, 23.74], [5.258, 7.666, 22.263], [7.841, 5.915, 23.362], [5.084, 4.179, 20.026], [1.443, 7.671, 23.782], [9.096, 2.419, 21.78], [5.252, 0.668, 22.262], [1.347, 3.875, 17.984], [1.382, 10.366, 13.361], [5.012, 0.616, 20.19], [0.002, 0.671, 22.265], [2.368, 3.963, 16.187], [6.633, 8.158, 14.441], [9.174, 9.319, 19.678], [6.694, 7.666, 23.788], [8.972, 5.954, 19.633], [3.949, 9.427, 19.531], [7.841, 9.42, 23.359], [9.152, 2.596, 19.639], [7.967, 10.143, 18.277], [2.629, 3.976, 19.609], [2.59, 5.918, 23.359], [6.368, 9.417, 21.973], [2.589, 2.419, 23.367], [9.128, 4.17, 23.736], [10.372, 4.276, 19.891], [1.437, 0.668, 23.791], [2.574, 7.789, 19.582], [7.796, 7.726, 19.554], [7.556, 7.671, 16.312], [9.845, 0.698, 20.202], [9.128, 0.668, 23.737], [7.504, 5.695, 17.985], [5.372, 9.307, 17.985], [1.345, 7.735, 17.971], [6.685, 0.668, 23.788], [4.834, 6.323, 18.08], [3.879, 0.671, 23.736], [1.44, 4.172, 23.794], [0.006, 7.671, 22.26], [3.739, 2.195, 19.639], [3.604, 5.959, 19.647], [0.004, 4.168, 22.268], [7.681, 2.468, 18.232], [9.095, 5.921, 21.776], [9.133, 7.672, 23.729], [3.848, 5.916, 21.776], [2.59, 9.423, 23.357], [3.846, 2.423, 21.781], [5.253, 4.164, 22.267], [10.266, 7.598, 20.202], [6.369, 5.914, 21.977], [8.89, 6.103, 16.31], [0.138, 9.391, 18.298], [2.183, 5.828, 18.039], [10.038, 6.623, 17.892], [3.71, 5.877, 15.99], [2.602, 2.128, 17.759], [3.532, 0.763, 15.347], [1.281, 0.527, 18.037], [6.768, 0.696, 17.061], [2.658, 9.584, 17.583], [0.762, 0.162, 15.911], [5.334, 0.796, 13.594], [1.872, 4.935, 12.617], [6.396, 7.601, 18.134], [0.151, 2.158, 18.28], [10.077, 0.886, 14.134], [3.987, 4.464, 14.202], [0.915, 1.78, 11.926], [8.74, 1.79, 15.786], [9.24, 5.268, 12.312], [7.466, 6.532, 8.954], [5.751, 1.998, 15.357], [2.483, 0.545, 19.742], [0.195, 5.003, 13.564], [6.673, 10.042, 14.999], [3.99, 2.61, 16.222], [8.052, 4.483, 15.408]]}, "structure_after_r2SCAN": {"cell_angstrom": [10.5, 10.5, 29.0], "elements": "O O O O Si O Si O O O O O Si O O Si Si Si O Si Si O O O Si O Si O O Si O O O Si O O O O O Si Si O O Si O O O O O Si Si O O O O O O Si Si O Si O O O Si Si O O Si O O Si O Hf Hf O O O O O O O O O O O O Hf O O Hf Hf O O O Hf Hf O O Hf O Hf Hf O Hf Hf Hf Hf O O Hf O Hf O O O O O O O O O O Hf O O O O Hf Hf Hf Hf O O O O Hf O Hf O O Hf O O O Ce O O Sn Ce O O Ce O Sn O Ce O O O O O O O Sn O Sn O", "tags": "010011110010000101000110111100010010000011101100100010111111000110101101212112222211122112221222111211121121112222121111211121222112122222212111111111111111111111111111", "positions_angstrom": [[7.958, 3.794, 7.567], [6.13, 8.393, 9.906], [5.118, 6.359, 5.267], [9.864, 5.05, 6.016], [3.013, 9.407, 9.618], [0.709, 3.089, 9.664], [4.556, 4.408, 9.948], [3.406, 9.095, 13.478], [9.252, 0.925, 7.718], [0.346, 1.408, 5.585], [4.87, 6.005, 9.767], [6.62, 9.999, 7.58], [1.799, 3.466, 8.529], [5.679, 4.941, 7.355], [5.818, 0.955, 5.408], [8.424, 6.514, 11.955], [1.825, 1.175, 6.262], [4.037, 8.132, 12.333], [1.164, 7.209, 6.473], [4.845, 2.131, 5.958], [5.746, 4.946, 5.723], [5.993, 3.695, 9.594], [6.895, 6.258, 11.422], [1.703, 10.051, 6.268], [1.989, 0.653, 11.966], [4.894, 4.486, 16.508], [6.281, 6.761, 10.004], [6.393, 1.755, 11.83], [5.318, 7.782, 7.596], [0.31, 5.913, 7.047], [3.46, 8.271, 5.922], [3.353, 1.353, 12.365], [8.858, 8.914, 8.747], [5.643, 9.071, 8.53], [5.584, 8.613, 12.496], [2.117, 8.838, 8.347], [7.311, 4.863, 5.258], [4.976, 3.59, 5.206], [1.847, 2.175, 7.551], [2.095, 8.552, 6.748], [8.866, 7.339, 9.134], [5.157, 7.322, 15.023], [7.664, 0.458, 9.9], [9.296, 1.217, 6.088], [3.733, 6.562, 12.7], [3.277, 3.851, 9.102], [4.357, 10.012, 8.847], [9.771, 6.56, 8.073], [8.537, 0.408, 12.482], [6.4, 3.652, 8.039], [5.002, 7.804, 5.996], [8.697, 2.614, 5.512], [9.197, 7.312, 10.731], [8.28, 0.032, 5.539], [10.228, 0.497, 9.911], [8.913, 2.493, 10.951], [4.257, 4.17, 11.496], [8.954, 0.003, 9.014], [7.817, 1.302, 11.294], [8.242, 7.324, 13.363], [6.719, 10.214, 5.943], [3.318, 1.574, 5.685], [5.481, 2.404, 7.468], [2.195, 0.015, 10.477], [10.396, 2.002, 10.512], [8.514, 4.124, 6.07], [3.442, 8.361, 10.81], [6.064, 8.851, 5.319], [3.474, 4.93, 12.665], [10.168, 3.217, 14.234], [1.253, 4.799, 7.78], [9.014, 3.436, 15.459], [6.421, 2.581, 21.52], [6.338, 4.14, 18.04], [7.886, 2.579, 22.913], [5.099, 7.854, 19.706], [9.766, 4.301, 16.642], [1.168, 6.082, 21.523], [1.168, 9.586, 21.52], [1.17, 2.585, 21.53], [9.144, 9.595, 21.322], [3.932, 7.835, 23.279], [5.073, 2.336, 17.642], [7.838, 4.386, 19.55], [2.022, 7.895, 15.795], [6.738, 4.327, 23.342], [3.895, 9.596, 21.324], [2.371, 9.787, 15.074], [10.483, 6.294, 14.71], [3.93, 4.333, 23.29], [5.308, 7.83, 21.814], [7.89, 6.078, 22.912], [5.088, 4.37, 19.593], [1.493, 7.834, 23.332], [9.146, 2.582, 21.331], [5.302, 0.832, 21.812], [1.275, 4.069, 17.624], [1.278, 10.286, 13.189], [5.03, 0.782, 19.726], [0.052, 0.835, 21.815], [2.16, 4.194, 15.788], [6.645, 8.253, 14.216], [9.154, 9.494, 19.252], [6.743, 7.83, 23.338], [8.952, 6.096, 19.199], [3.928, 9.606, 19.129], [7.89, 9.583, 22.909], [9.134, 2.752, 19.21], [7.867, 10.356, 18.028], [2.611, 4.152, 19.224], [2.64, 6.082, 22.909], [6.417, 9.581, 21.524], [2.639, 2.583, 22.917], [9.178, 4.334, 23.286], [10.371, 4.431, 19.465], [1.486, 0.832, 23.341], [2.588, 7.949, 19.258], [7.825, 7.869, 19.178], [7.594, 7.887, 16.058], [9.963, 0.855, 19.738], [9.177, 0.831, 23.287], [7.415, 5.865, 17.584], [5.324, 9.467, 17.557], [1.244, 7.888, 17.749], [6.735, 0.832, 23.338], [4.705, 6.604, 17.638], [3.928, 0.835, 23.286], [1.49, 4.336, 23.344], [0.055, 7.834, 21.81], [3.736, 2.39, 19.216], [3.582, 6.099, 19.237], [0.054, 4.331, 21.818], [7.634, 2.602, 17.839], [9.145, 6.084, 21.326], [9.182, 7.836, 23.279], [3.898, 6.079, 21.326], [2.639, 9.586, 22.907], [3.895, 2.587, 21.332], [5.302, 4.328, 21.817], [10.348, 7.759, 19.704], [6.419, 6.078, 21.527], [8.847, 6.235, 15.871], [0.061, 9.572, 17.821], [2.118, 6.008, 17.694], [9.99, 6.738, 17.468], [3.58, 6.12, 15.685], [2.557, 2.348, 17.381], [3.498, 0.945, 15.121], [1.232, 0.728, 17.77], [6.599, 0.837, 16.759], [2.615, 9.776, 17.303], [0.741, 0.416, 15.65], [5.193, 0.862, 13.359], [1.878, 4.743, 12.389], [6.355, 7.763, 17.817], [0.096, 2.343, 17.838], [9.947, 0.9, 13.977], [3.972, 4.347, 14.065], [0.763, 1.777, 11.888], [8.572, 1.87, 15.491], [9.288, 5.171, 12.155], [7.468, 6.53, 8.919], [5.676, 2.169, 14.988], [2.475, 0.754, 19.403], [0.258, 4.924, 13.398], [6.575, 10.161, 14.716], [3.884, 2.893, 15.755], [7.971, 4.587, 15.022]]}, "run_times": ["melt and quench of 2 cells with the learned potential PET-MAD, 64 runs (168 atoms): 2,200 to 5,643 s each on 4 vCPUs (AMD EPYC, Intel Xeon).", "r²SCAN relaxation, 127 runs (168 atoms): 482 to 7,716 s each on 16 vCPUs (AMD EPYC, Intel Xeon).", "HSE06 single point, 4 runs (168 atoms): 494 to 1,278 s each on 16 vCPUs (AMD EPYC, Intel Xeon)."]}